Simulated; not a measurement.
{"formula": "RuAsTe", "space_group": "P2_1/c", "property": "point defect", "of": {"defect": "Br on Te's site"}, "method": {"name": "HSE06 supercell at one k-point, with the atoms held where r²SCAN left them after a search in PBEsol, and corrected for its size", "program": "VASP 6.6.1, with our DFT code for the band gap and the permittivities, and pydefect 0.10.1 for the correction"}, "notes": ["Charges from +1 to −1 were calculated, in a supercell of 48 atoms whose images lie 9.5 Å apart. There, at one mean-value k-point, away from Γ, VASP relaxed ten defect structures with PBEsol, and then, with r²SCAN, the best at each charge that the defect held. A relaxation stops, often at its first step in the second functional, once it is predicted to gain under 4 meV more in the first or 8 meV in the second, and that gain is counted. One that runs out of steps may have up to 50 meV left. The size correction (after Kumagai and Oba) uses a static permittivity of 23 to 28 by axis.", "Only the nearest neighbours are listed, so longer bonds may be left out."], "caution": "Some of these results are doubtful; see the notes after them.", "structure": {"cell": {"a": 6.396, "b": 6.327, "c": 6.439, "beta": 113.39}, "sites": [["Ru", "4e", 0.215, 0.009, 0.2056], ["As", "4e", 0.1462, 0.1436, 0.8309], ["Te", "4e", 0.344, 0.6247, 0.134]], "relaxed_in": "r²SCAN", "starting_structure": "a calculated one from the Materials Project"}, "values": {"host_band_gap_eV": 1.64, "stable_charges": [1, 0], "further_charges_may_be_stable": true, "transition_levels": [{"charges": "+1/0", "above_valence_band_eV": null, "below_conduction_band_eV": null}]}, "ground_state": {"method": "r²SCAN", "program": "our DFT code", "energy_above_hull_meV_per_atom": 0, "magnetic_order": "none"}, "notes_on_the_results": {"notes": ["VASP then ran HSE06 on three of the defect's structures and on the perfect cell, with the atoms held. Those are the states that were stable in r²SCAN or might become so, and the hybrid hasn't tested any other charge. The valence-band top is the perfect cell's highest level, moved by r²SCAN's step from its k-point to the true top, and the gap of 1.6 eV is HSE06's by our DFT code. These values leave out spin–orbit coupling, which narrows the ground state's gap by 0.04 eV.", "A carrier is widely spread in the hybrid. In so small a cell its exchange with itself and the size correction then make its level too deep, so that isn't settled.", "A charge of −1 isn't counted, since its last carriers are probably the band's own, which only so small a cell holds near the defect.", "As the Fermi level rises through the gap, the defect's charge seems to go from +1 to 0, then −1. (+1/0) isn't settled, and came out 1.39 eV above the valence-band top and 0.25 eV below the conduction-band bottom. (0/−1) isn't settled, and came out 1.55 eV above the valence-band top and 0.09 eV below the conduction-band bottom.", "Counting from the valence-band top, the study from r²SCAN's energies, in the same gap, has (+1/0) at 1.55 eV.", "At a charge of +1, it has 3 Ru at 2.67 Å and 1 As at 2.93 Å, where Te had 3 Ru at 2.67 to 2.69 Å and 1 As at 2.71 Å. At a charge of 0, with one unpaired electron and 39% of the atoms' spin on two Ru, it has 3 Ru at 2.65 to 2.72 Å and 1 As at 2.90 Å, where Te had 3 Ru at 2.67 to 2.69 Å and 1 As at 2.71 Å. At a charge of −1, it has 3 Ru at 2.64 to 2.78 Å and 1 As at 2.86 Å, where Te had 3 Ru at 2.67 to 2.69 Å and 1 As at 2.71 Å.", "At a charge of 0 and −1 a carrier has a wide orbital, which in so small a cell gains up to 0.14 eV too much by exchange with itself, so it may be bound that much less.", "This method has missed carriers that trap themselves on low-spin Co in its oxides, so it may miss one on Ru here, and a level near a band edge may in truth be deeper. At a charge of −1 the extra electrons spread widely from each of the search's usual starting structures that settled in PBEsol, whose conduction band lies too low. So four distorted starting structures were relaxed again at a k-point where that band lies 0.30 eV higher. None gave a settled structure with those electrons localised in the gap. A DX centre isn't ruled out.", "The remaining notes are on the crystal's structure and ground state.", "Without spin–orbit coupling, a narrow gap in r²SCAN of a compound of Sb, Te, Hg or Tl can be too wide as well as too narrow."], "on_the_method": {"known_error": "Twenty donors' levels were 0.13 eV from measured ones on average, but the eight deeper than 0.1 eV were 0.3 off and the worst 1.2."}}, "run_times": {"this_property": ["Our DFT code, r²SCAN single point (12 atoms, 40 k-points): 11 s on 4 vCPUs (Intel Xeon 6975P-C).", "Our DFT code, HSE06 single point with band energies (12 atoms, 72 k-points, bands at 6 k-points): 6.1 min on 16 vCPUs (Intel Xeon).", "Our DFT code, r²SCAN single point with band energies (12 atoms, 80 k-points, bands at 4 k-points): 11 s on 4 vCPUs (Intel Xeon).", "Our DFT code, r²SCAN DFPT Γ-point phonons, permittivity and Born charges with their ground state (12 atoms, 96 k-points, further k-points of its own for the field's response): 6 s on one H100 GPU.", "pydefect, finite-size charge corrections, 12 runs: 2 to 3 s each on 4 vCPUs, summing to 29 s.", "Its runs, timed or not, include those on the perfect crystal, and the semilocal search for the defect's structures."]}}